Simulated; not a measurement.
{"formula": "BaClF", "space_group": "P4/nmm", "property": "sound speeds, the Debye temperature, and rough estimates of the thermal conductivity", "method": {"name": "Christoffel's equation for sound, starting from the crystal as relaxed in r²SCAN+D3", "program": "dft", "run_in": "r²SCAN+D3", "by_quantity": ["Debye temperature, longitudinal speed of sound, transverse speed of sound: r²SCAN+D3, from the elastic constants"], "in_general": "The elastic constants, from strained cells in the ground state's own method, give the speeds and the Debye temperature. Cahill's model gives the conductivity of a glass, and Slack's formula a rough one for the crystal, with no scattering calculated and the anharmonicity guessed from Poisson's ratio. In our test on 51 measured crystals, with r²SCAN's elastic constants, Slack's was typically off by a factor of 2.6, either way. The ground state's own program gives the stresses. Our own scripts fit the elastic constants to them, and apply the published formulas."}, "values": {"longitudinal_sound_speed_of_a_polycrystal_in_km/s": 4.1, "shear_sound_speed_of_a_polycrystal_in_km/s": 2.17, "Debye_mean_of_the_sound_speeds_in_km/s": 2.42, "highest_sound_speed_in_any_direction_in_km/s": 4.17, "lowest_sound_speed_in_any_direction_in_km/s": 1.95, "acoustic_impedance_of_a_polycrystal_in_MRayl": 18.9, "Debye_temperature_from_the_elastic_constants_in_K": 253, "least_lattice_thermal_conductivity_at_300_K_by_Cahill's_model_in_W/(m_K)": 0.55, "lattice_thermal_conductivity_at_300_K_by_Slack's_formula_in_W/(m_K)": 2.8}, "structure": {"origin_choice": 2, "cell": {"a": 4.383, "c": 7.209}, "sites": [["Ba", "2c", 0.25, 0.25, 0.2047], ["Cl", "2c", 0.25, 0.25, 0.6491], ["F", "2a", 0.75, 0.25, 0]], "relaxed_in": "r²SCAN+D3", "starting_structure": "a measured one from the Crystallography Open Database"}, "notes_on_the_results": {"notes": ["Sound, from the elastic constants by the DFT code's r²SCAN+D3: in a polycrystal 4.10 km/s lengthwise and 2.17 in shear, from a bulk modulus of 48.7 GPa, a shear modulus of 21.6 GPa and a density of 4.60 g/cm³. Its acoustic impedance is 18.9 MRayl.", "The three waves' speeds in km/s are 4.16, 2.38 and 2.18 along a; 3.86, 2.18 and 2.18 along c. Over all directions they range from 1.95 to 4.17.", "Debye temperature: 253 K, from a mean speed of 2.42 km/s, which is over the single crystal's directions and weights the slowest waves most.", "Cahill's model gives 0.55 W/(m K) at 300 K for the conductivity that its lattice would have as a glass, which is roughly the least that it could have.", "Slack's formula gives 2.8 W/(m K) at 300 K, for 6 atoms in the primitive cell and a Grüneisen parameter of 1.81, which is only guessed from Poisson's ratio, 0.31. No scattering of phonons was calculated."]}, "run_times": {"this_calculation": ["r²SCAN+D3 relaxation in a fixed cell for the elastic constants, 4 runs (6 atoms, 128 k-points): from 12 s (4 steps) to 29 s (5 steps) on 4 vCPUs, summing to 86 s."]}}